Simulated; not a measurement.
{"formula": "YNiRu2B", "space_group": "P4/mmm", "property": "magnetic moments under pressure", "method": {"name": "r²SCAN, from cells of slightly less and more volume with the shape and atoms relaxed, at 0 K", "program": "dft", "known_error": "In our tests of r²SCAN on three strongly magnetic metals, the net moment's fall with pressure was within 12% of the measured one in two of them, but three times too small in YFe₂, and in 29 crystals whose d ln m/d ln V was 1 or more, another meta-GGA found no magnetic order in half, and typically differed by a factor of two in the rest."}, "caution": "The crystal's structure or ground state is in some doubt; see the notes after the results.", "values": {"log_moment_slope_with_log_volume": 5.36, "hydrostatic_bulk_modulus_GPa": 189}, "structure": {"cell": {"a": 4.194, "c": 3.951}, "sites": [["Y", "1a", 0, 0, 0], ["Ni", "1c", 0.5, 0.5, 0], ["Ru", "2e", 0, 0.5, 0.5], ["B", "1d", 0.5, 0.5, 0.5]], "relaxed_in": "r²SCAN", "starting_structure": "a calculated one from the Alexandria database"}, "ground_state": {"method": "r²SCAN", "program": "dft", "energy_above_hull_meV_per_atom": 70, "magnetic_order": "ferromagnetic", "kind_of_order_is_decided_in_this_method": false}, "notes_on_the_results": {"notes": ["With 2% less and more volume (steps of 0.02 in ln V), and the shape and atoms relaxed, in the same magnetic order, the pressure changes by +3.95 and −3.61 GPa, which is a bulk modulus of 189 GPa. Each 1% of volume changes a by 0.30% and c by 0.39%.", "The integral of the spin density's size, which is 0.14 μB per atom, changes by −8.84% when squeezed and by +12.60% when stretched, so d ln m/d ln V is 5.36. The net moment changes by −0.038 and +0.056 μB per formula unit.", "The remaining notes are on the crystal's structure and ground state.", "The magnetic order is undecided, since the lowest states are too close to rank with confidence. DFT often gives a metal weak moments that the real one lacks, so this one's may not be real."]}, "run_times": {"this_property": ["r²SCAN relaxation in a fixed cell, 5 runs (5 atoms, 1,296 k-points, spin-polarised, 1 step): 10 to 13 s each on 16 vCPUs (Intel Xeon), summing to 56 s."]}}